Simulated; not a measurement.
{"formula": "Bi3CoO6", "space_group": "Cmc2_1", "property": "electric field gradients and quadrupole couplings", "method": {"name": "r²SCAN+U (U = 2.3 eV on Co)", "program": "dft", "known_error": "In our tests on 74 crystals, none a known magnet or with a U, 83 quadrupole couplings lay typically 10% from the measured ones, but small ones can be far off, and in four salts with nearly degenerate d orbitals Fe's Mössbauer splittings were mostly 1.6 to 3 times too large."}, "notes": ["The gradients are for atoms at rest. Vzz is the tensor's principal value of largest size. A coupling is the size of eQVzz/h, for the isotope's tabulated quadrupole moment Q (Stone, IAEA, INDC(NDS)-0833, 2021, and for Bi arXiv:2503.19488). A site's number counts its element's sites in the structure's order. The gradients are calculated with harder PAW data than usual, which can change the gradients at elements other than Bi by about a tenth.", "Spin–orbit coupling is left out, which can move the gradients at and beside Bi. In our tests it moved some heavy elements' by next to nothing, and Bi's in Bi₂Se₃ by over half.", "The gradients are those of the magnetic state, whose order, uneven filling of the orbitals or slight distortion can give a site a gradient or an asymmetry that the structure's symmetry forbids. Where it makes a site's atoms differ, the largest is given. An NQR line leaves out the hyperfine field of that order, which would split it.", "The remaining notes are on the crystal's structure and ground state.", "In our tests on oxides, the gap in r²SCAN with a U missed measured ones by 0.5 eV on average, and was about as often too wide as too narrow.", "r²SCAN+U can choose the wrong magnetic order, or give one to a crystal that really has none."], "caution": "The crystal's structure or ground state is in some doubt; see the notes after the results.", "values": {"sites": {"Bi1": {"Vzz_1e21_V_per_m2": -36.1, "asymmetry": 0.71, "Vzz_axis": "at 42° to its shortest bond (to O)", "isotope": "209Bi", "quadrupole_coupling_size_MHz": 368, "highest_NQR_line_MHz": 58.8}, "Bi2": {"Vzz_1e21_V_per_m2": -21.9, "asymmetry": 0.6, "Vzz_axis": "at 40° to its shortest bond (to O)", "isotope": "209Bi", "quadrupole_coupling_size_MHz": 224, "highest_NQR_line_MHz": 36.2}, "Co": {"Vzz_1e21_V_per_m2": -8.25, "asymmetry": 0.3, "isotope": "59Co", "quadrupole_coupling_size_MHz": 83.7, "highest_NQR_line_MHz": 17.8}, "O1": {"Vzz_1e21_V_per_m2": 3.3, "asymmetry": 0.3, "isotope": "17O", "quadrupole_coupling_size_MHz": 2.04, "highest_NQR_line_MHz": 0.603}, "O2": {"Vzz_1e21_V_per_m2": -1.7, "asymmetry": 0.45, "isotope": "17O", "quadrupole_coupling_size_MHz": 1.05, "highest_NQR_line_MHz": 0.304}, "O3": {"Vzz_1e21_V_per_m2": 5.37, "asymmetry": 0.72, "isotope": "17O", "quadrupole_coupling_size_MHz": 3.32, "highest_NQR_line_MHz": 0.92}, "O4": {"Vzz_1e21_V_per_m2": -6.58, "asymmetry": 0.71, "isotope": "17O", "quadrupole_coupling_size_MHz": 4.07, "highest_NQR_line_MHz": 1.13}}}, "structure": {"cell": {"a": 9.57, "b": 11.808, "c": 5.444}, "sites": [["Bi", "4a", 0, 0.1018, 0], ["Bi", "8b", 0.1961, 0.3799, -0.0078], ["Co", "4a", 0, 0.3104, 0.5412], ["O", "4a", 0, 0.2722, 0.2207], ["O", "4a", 0, 0.4377, 0.7292], ["O", "8b", 0.1499, 0.0352, 0.2621], ["O", "8b", 0.1648, 0.248, 0.7051]], "relaxed_in": "r²SCAN+U (U = 2.3 eV on Co)", "starting_structure": "a calculated one from the Alexandria database"}, "ground_state": {"method": "r²SCAN+U", "program": "dft", "energy_above_hull_meV_per_atom": 89, "magnetic_order": "antiferromagnetic"}, "notes_on_the_results": {"notes": ["By Löwdin's projections, Bi1's p orbital along the axis of Vzz holds 0.61 electrons, and the two across it 0.52 each on average; Bi2's p orbital along the axis of Vzz holds 0.59 electrons, and the two across it 0.53 each on average. These counts move charge from anions to cations, so they compare only between sites with like neighbours, and to about 0.03 electron. In our tests an imbalance of under 0.2 electron followed the gradient poorly.", "The remaining notes are on the crystal's structure and ground state.", "The electrons with a U may settle in several states, and this is the lowest that a search found in this cell."]}, "run_times": {"this_property": ["r²SCAN+U single point with electric field gradients (40 atoms, 60 k-points, spin-polarised, 800 eV cutoff): 5.7 min on 16 vCPUs (AMD EPYC).", "r²SCAN+U single point (40 atoms, 60 k-points, spin-polarised): 90 s on 16 vCPUs (AMD EPYC).", "Together these used 1.9 vCPU-hours."]}}